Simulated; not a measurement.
{"material": "amorphous La₂Hf₂O₇", "defect": "interstitial Li", "method": "These results are calculated by density functional theory, in the hybrid HSE06 unless a key names another functional. The film is modelled by 6 periodic cells, with no surface, which were chosen from 8 for a low energy and a wide gap. First the learned potential PET-MAD-S 1.6 quenched them from the melt at about 80 K/ps, with springs to keep hot anions from pairing. r²SCAN then aged each by keeping whichever of over 100 local disturbances lowered it, and r²SCAN+rVV10 relaxed it to zero stress. Plain r²SCAN then relaxed its atoms once more. Each site is a random hollow of a cell. The film only relaxes about the defect, and isn't melted or annealed with it, so an impurity that was there during growth may be bonded otherwise. The search can move the defect by a bond or more, and to another place at each charge. Our plane-wave PAW DFT code relaxed each charge at fixed volume and spin, first in r²SCAN (500 eV) from distorted starts and from the neighbouring charges' structures, and then in HSE06 (450 eV) from the best of those, at Γ. Spin–orbit coupling and zero-point motion are left out. Charged cells have Kumagai and Oba's correction, and vertical levels that of Gake et al., both in our own code, with the film's dielectric constants from perturbation theory in r²SCAN, at Γ in one to three of its cells.", "known_error": "In our tests, mostly on vacancies, H and main-group guests in oxides and nitrides, a site's thermodynamic level in HSE06 moved by 0.05 eV in VASP at the same structures (root mean square), by 0.2 in a cell four times as large, and by 0.2 with 60% more starts, which moved a mean of six sites by 0.1. Most hardly moved, and a few by 1 eV or more. Those starts moved HSE06's vertical levels by 0.4 eV, and formation energies in both HSE06 and r²SCAN by 0.2, apart from two sites in Si₃N₄. Where we compared them, HSE06's gaps of such cells lay from about 1.5 eV under measured ones (SiO₂ and AlN) to about 1 over (Nb₂O₅), so whether a level near an edge is in a real film's gap isn't settled.", "check_against_measurements": "In HSE06, eleven vertical levels in amorphous oxides were 0.9 eV from measured absorption, photoemission and detrapping energies (root mean square), which misses our bar of 0.6, though an absorption also has the attraction that these leave out. The error in a change was 1.2 eV, against 2.1 for predicting none. HSE06's thermodynamic levels in two silicate glasses failed against redox potentials in melts: under 80% of pairs were in order, and changes were worse than predicting none. A melt compensates each charge and these cells don't, and the errors follow the defect's charge, by about 1 eV for each unit.", "definitions": "A level is the Fermi level at which two relaxed charges are equal in energy, whatever barrier lies between them. A vertical level keeps the atoms of its first charge, and has no attraction between electron and hole. Each method's edges are its own highest filled and lowest empty levels of the same cell with nothing added. They can be tail states, and they and the film's own traps can lie on the miscoordinated atoms that a fast quench leaves. U is the level at which a charge gains an electron less that at which it loses one. It is given only at sites where every carrier is on or beside the defect, and the spin on the Li changes in both steps with no bond between anions made or broken, so its mean needn't be the difference of the mean levels. A carrier counts as spread if under about half of it lies in a sphere of 15 atoms' volume. So small a cell can't hold a shallow, hydrogen-like state. A state with no unpaired electron is spin-restricted. Each method has its own state of each charge, which is the lowest that it found, except that one with a spread carrier has to be 0.7 eV lower to count, and one with a carrier trapped elsewhere 0.5 eV. Charges that weren't tried can be lower, as the film itself can trap further carriers. A bond is any contact within 0.45 Å of the covalent radii's sum that no third atom bridges at over 80°. Formation energies have the Fermi level at the method's own valence edge, and exchange atoms with bcc Li. They leave out what the glass itself gained, where undoing the defect shows a gain. If the Li held all the change, its formal valence would be the charge. An atom's spin or share is that in its Voronoi cell.", "charges_tried": ["+1", "0"], "site": "4 of 6", "place_angstrom": [11.31, 3.32, 1.61], "the_host_cells_atoms_by_number_of_bonds_in_r2scan": {"Hf": {"5": 1, "6": 17, "7": 2}, "La": {"6": 4, "7": 8, "8": 8}, "O": {"3": 20, "4": 45, "5": 5}}, "structure_before_relaxing_made_from_the_r2scan_host": {"lattice_angstrom": [[12.115, -0.033, -0.214], [-0.045, 11.335, 0.431], [-0.214, 0.438, 11.78]], "positions_angstrom": {"Hf1": [11.78, 10.47, 8.44], "Hf2": [11.48, 3.93, 7.73], "Hf3": [9.58, 3.86, 5.01], "Hf4": [0.79, 9.04, 11.22], "Hf5": [2.85, 4.09, 6.02], "Hf6": [7.45, 6.61, 6.14], "Hf7": [3.9, 0.92, 6.34], "Hf8": [0.33, 4.53, 2.94], "Hf9": [9.49, 1.21, 7.01], "Hf10": [3.72, 2.42, 3.08], "Hf11": [0.78, 6.91, 5.06], "Hf12": [2.95, 10.09, 8.84], "Hf13": [5.0, 4.72, 8.55], "Hf14": [10.8, 7.06, 7.2], "Hf15": [3.25, 10.85, 0.73], "Hf16": [1.59, 2.28, 0.96], "Hf17": [5.7, 8.06, 9.37], "Hf18": [6.61, 2.56, 7.28], "Hf19": [8.45, 10.87, 1.61], "Hf20": [7.06, 6.31, 0.39], "La21": [6.86, 10.0, 6.96], "La22": [9.32, 9.34, 10.6], "La23": [10.02, 10.01, 4.84], "La24": [6.19, 8.54, 3.3], "La25": [4.07, 7.78, 6.28], "La26": [6.25, 0.02, 9.93], "La27": [6.33, 4.81, 3.33], "La28": [10.46, 1.84, 10.33], "La29": [0.29, 1.5, 4.88], "La30": [9.88, 6.97, 2.95], "La31": [3.67, 7.39, 0.85], "La32": [7.24, 1.2, 3.9], "La33": [8.31, 4.99, 9.38], "La34": [9.49, 2.85, 1.51], "La35": [5.47, 3.1, 11.91], "La36": [1.91, 6.31, 9.0], "La37": [11.8, 10.57, 1.74], "La38": [2.81, 10.19, 4.06], "La39": [11.21, 5.88, 11.34], "La40": [2.29, 2.3, 9.07], "O41": [7.58, 1.0, 8.11], "O42": [5.24, 6.16, 1.79], "O43": [2.29, 2.12, 6.02], "O44": [8.21, 2.67, 5.99], "O45": [6.75, 4.71, 7.19], "O46": [4.05, 3.92, 4.35], "O47": [6.97, 4.8, 12.55], "O48": [9.63, 3.07, 8.34], "O49": [9.87, 9.27, 2.55], "O50": [8.52, 11.35, 6.06], "O51": [7.59, 1.73, 12.24], "O52": [6.16, 7.61, 7.41], "O53": [1.59, 9.38, 1.24], "O54": [10.88, 2.55, 6.19], "O55": [3.54, 2.99, 1.12], "O56": [4.48, 3.05, 7.15], "O57": [9.78, 11.3, 12.07], "O58": [3.11, 10.34, 6.75], "O59": [7.2, 10.55, 3.19], "O60": [10.81, 5.15, 6.13], "O61": [11.02, 7.76, 5.17], "O62": [11.36, 5.74, 8.77], "O63": [7.73, 6.93, 2.14], "O64": [3.67, 7.91, 8.76], "O65": [8.89, 6.51, 7.61], "O66": [11.16, 8.19, 11.64], "O67": [5.08, 9.94, 8.79], "O68": [8.05, 8.41, 5.41], "O69": [10.08, 0.16, 8.59], "O70": [0.92, 4.24, 1.02], "O71": [11.79, 10.57, 10.49], "O72": [5.17, 9.45, 5.15], "O73": [1.14, 8.99, 9.14], "O74": [6.03, 5.98, 9.76], "O75": [3.68, 5.57, 7.15], "O76": [4.15, 9.44, 2.09], "O77": [1.37, 4.11, 7.54], "O78": [9.55, 0.65, 2.72], "O79": [3.93, 0.82, 4.26], "O80": [6.22, 3.16, 9.29], "O81": [11.11, 11.31, 6.64], "O82": [1.38, 11.53, 8.6], "O83": [5.44, 8.06, 11.37], "O84": [8.5, 6.93, 11.04], "O85": [0.31, 10.76, 4.24], "O86": [9.7, 4.05, 11.02], "O87": [10.61, 5.0, 1.75], "O88": [2.54, 0.59, 1.94], "O89": [2.93, 9.93, 10.95], "O90": [0.16, 6.55, 3.17], "O91": [1.44, 4.99, 4.81], "O92": [0.82, 7.02, 7.06], "O93": [1.57, 7.12, 11.24], "O94": [8.52, 5.58, 4.7], "O95": [7.6, 9.7, 0.21], "O96": [7.38, 9.25, 9.27], "O97": [3.92, 0.7, 8.39], "O98": [11.09, 3.34, 3.69], "O99": [11.78, 1.6, 0.8], "O100": [5.69, 2.5, 2.6], "O101": [1.88, 1.43, 11.23], "O102": [4.89, 11.77, 0.14], "O103": [10.6, 8.78, 8.16], "O104": [5.83, 6.6, 4.84], "O105": [2.37, 7.94, 4.63], "O106": [1.59, 2.78, 3.08], "O107": [3.48, 4.38, 9.75], "O108": [12.21, 2.99, 9.39], "O109": [5.9, 1.05, 6.05], "O110": [8.31, 3.3, 3.45], "Li111": [11.31, 3.32, 1.61]}}, "gap_in_hse06_ev": 5.4, "gap_in_r2scan_ev": 4.3, "levels": [{"charges": "+1/0", "above_valence_edge_in_hse06_ev": 4.35, "below_conduction_edge_in_hse06_ev": 1.05, "above_valence_edge_in_r2scan_ev": 3.48, "notes_on_hse06": ["Here a carrier lies mainly on the film's atoms beyond the defect's first neighbours at charge 0, in a trap that the film has anyway or that the defect made."]}], "states_in_hse06": [{"charge": "+1", "unpaired_electrons": 0, "lowest_of_the_charges_tried_at_fermi_levels": "below 4.35 eV", "formation_energy_in_r2scan_ev": -3.47, "correction_included_in_hse06_ev": 0.08, "bonds_of_the_added_Li": "O at 1.84, O at 1.91, O at 2.07, O at 2.08 Å", "unpaired_electrons_tried_in_either_method": [0], "starts": {"HSE06": 2, "r²SCAN": 11}, "largest_force_ev_per_angstrom": 0.019, "relaxed_positions_of_atoms_that_moved_over_0.15_angstrom": {"Hf1": [11.9, 10.39, 8.36], "Hf4": [0.96, 9.12, 11.21], "Hf5": [2.82, 4.19, 6.14], "Hf8": [0.24, 4.43, 3.02], "Hf10": [3.63, 2.38, 3.2], "Hf12": [3.13, 10.03, 8.84], "Hf15": [3.42, 10.94, 0.65], "Hf16": [1.52, 2.18, 1.1], "Hf17": [5.85, 8.18, 9.37], "Hf19": [8.57, 10.86, 1.48], "Hf20": [7.12, 6.12, 0.25], "La21": [6.67, 10.21, 7.02], "La24": [6.4, 8.66, 3.19], "La26": [6.48, 0.4, 10.07], "La28": [10.57, 1.64, 10.36], "La29": [0.56, 1.21, 5.32], "La30": [9.75, 6.9, 3.03], "La31": [3.85, 7.34, 0.74], "La33": [8.43, 4.86, 9.4], "La34": [9.25, 3.0, 1.26], "La35": [5.02, 3.54, 11.9], "La36": [1.96, 6.46, 8.98], "La37": [11.8, 10.17, 1.72], "La38": [2.99, 10.09, 3.82], "La40": [2.36, 2.46, 9.12], "O41": [7.5, 1.0, 7.95], "O42": [5.24, 5.54, 1.3], "O43": [2.25, 2.3, 6.48], "O45": [6.7, 4.78, 7.06], "O46": [3.99, 3.87, 4.48], "O47": [7.15, 4.57, 12.07], "O49": [9.7, 9.22, 2.6], "O51": [8.05, 1.6, 11.69], "O52": [6.14, 7.77, 7.33], "O53": [1.75, 9.42, 1.28], "O55": [3.33, 3.18, 1.36], "O57": [9.97, 11.01, 12.01], "O58": [3.97, 10.25, 6.95], "O59": [7.11, 10.73, 2.92], "O62": [11.26, 5.63, 8.8], "O63": [7.58, 6.66, 2.11], "O64": [3.81, 7.98, 8.74], "O66": [11.31, 8.36, 11.67], "O67": [5.21, 10.09, 9.26], "O68": [7.97, 8.46, 5.24], "O70": [0.74, 4.09, 1.09], "O71": [12.15, 10.76, 10.33], "O72": [4.98, 9.41, 4.71], "O73": [1.29, 8.94, 9.16], "O74": [6.19, 6.06, 9.72], "O76": [4.32, 9.44, 1.89], "O77": [1.4, 4.35, 7.78], "O78": [9.37, 0.83, 2.55], "O79": [3.21, 0.83, 4.52], "O80": [6.36, 3.25, 9.17], "O82": [1.51, 11.12, 7.72], "O83": [5.6, 8.0, 11.39], "O84": [8.67, 6.88, 11.06], "O85": [-0.09, 11.0, 4.13], "O86": [9.97, 4.03, 10.97], "O88": [2.81, 0.62, 1.93], "O90": [0.02, 6.47, 3.26], "O93": [1.73, 7.18, 11.28], "O96": [7.55, 9.22, 9.03], "O97": [3.72, 0.74, 8.48], "O98": [11.0, 3.15, 3.61], "O99": [11.81, 1.3, 0.89], "O101": [1.96, 1.58, 11.27], "O102": [4.95, 12.06, 0.11], "O103": [10.75, 8.71, 8.27], "O105": [2.21, 8.06, 4.71], "O106": [1.46, 2.65, 3.2], "O107": [3.69, 4.4, 9.89], "O108": [12.19, 2.41, 8.89], "O109": [5.78, 1.21, 5.89], "O110": [8.2, 3.41, 3.38], "Li111": [11.14, 1.31, 2.68]}}, {"charge": "0", "unpaired_electrons": 1, "carriers": "some trapped elsewhere in the film", "lowest_of_the_charges_tried_at_fermi_levels": "above 4.35 eV", "formation_energy_in_r2scan_ev": 0.01, "bonds_of_the_added_Li": "O at 1.82, O at 1.91, O at 1.95, O at 2.03 Å", "atoms_with_most_spin": [{"atom": "La31", "spin": 0.33, "from_the_added_atom_angstrom": 6.9, "bonds": "O at 2.31, O at 2.37, O at 2.40, O at 2.56, O at 2.92, O at 3.08 Å"}, {"atom": "La24", "spin": 0.13, "from_the_added_atom_angstrom": 5.8, "bonds": "O at 2.20, O at 2.25, O at 2.62, O at 2.63, O at 2.68, O at 2.73, O at 3.13 Å"}], "other_minima": [{"uncorrected_energy_over_this_in_hse06_ev": 0.07, "unpaired_electrons": 1}], "unpaired_electrons_tried_in_either_method": [1], "starts": {"HSE06": 4, "r²SCAN": 26}, "largest_force_ev_per_angstrom": 0.021, "relaxed_positions_of_atoms_that_moved_over_0.15_angstrom": {"Hf1": [11.96, 10.38, 8.24], "Hf4": [1.03, 9.19, 11.15], "Hf7": [3.73, 0.92, 6.39], "Hf12": [3.17, 10.02, 8.8], "Hf13": [5.1, 4.84, 8.48], "Hf14": [10.74, 6.91, 7.28], "Hf15": [3.46, 11.02, 0.59], "Hf17": [5.87, 8.17, 9.39], "Hf18": [6.51, 2.6, 7.15], "Hf19": [8.83, 10.75, 1.54], "Hf20": [7.19, 6.04, 0.2], "La21": [6.6, 10.2, 7.01], "La22": [9.41, 9.14, 10.34], "La23": [9.88, 9.92, 4.93], "La24": [6.43, 8.66, 3.15], "La25": [4.13, 7.78, 6.05], "La26": [6.64, 0.36, 10.11], "La27": [6.16, 4.84, 3.35], "La28": [10.78, 1.47, 10.46], "La29": [0.42, 1.3, 4.97], "La30": [9.62, 6.67, 3.16], "La31": [3.96, 7.33, 0.72], "La32": [7.35, 1.23, 3.76], "La33": [8.43, 4.7, 9.49], "La34": [9.48, 2.92, 1.3], "La35": [5.07, 3.61, 11.8], "La36": [1.99, 6.45, 8.98], "La37": [11.9, 9.04, 2.08], "La38": [3.02, 10.1, 3.68], "La40": [2.38, 2.45, 9.07], "O41": [7.45, 0.97, 7.95], "O42": [5.34, 5.39, 1.06], "O43": [2.14, 2.27, 6.3], "O45": [6.65, 4.73, 7.05], "O47": [7.32, 4.49, 11.89], "O49": [9.51, 8.96, 2.71], "O51": [8.42, 1.47, 11.66], "O52": [6.08, 7.74, 7.34], "O53": [1.79, 9.44, 1.25], "O55": [3.41, 3.22, 1.33], "O57": [10.53, 11.03, 12.66], "O58": [4.02, 10.21, 6.92], "O59": [7.19, 10.74, 2.8], "O61": [10.9, 7.71, 5.26], "O62": [11.31, 5.59, 8.81], "O63": [7.55, 6.54, 2.11], "O64": [3.84, 7.97, 8.78], "O66": [11.4, 8.35, 11.66], "O67": [5.26, 10.09, 9.3], "O69": [10.03, -0.01, 8.59], "O71": [12.13, 10.75, 10.21], "O72": [5.04, 9.43, 4.67], "O73": [1.32, 8.94, 9.11], "O76": [4.42, 9.63, 1.75], "O77": [1.4, 4.31, 7.73], "O79": [3.19, 0.78, 4.42], "O80": [6.28, 3.22, 9.16], "O82": [1.6, 11.08, 7.66], "O83": [5.78, 8.06, 11.43], "O84": [8.75, 6.84, 11.01], "O85": [0.02, 10.76, 3.97], "O86": [10.08, 4.01, 10.94], "O88": [2.85, 0.71, 1.85], "O89": [2.96, 10.07, 10.89], "O90": [0.0, 6.64, 3.24], "O93": [1.8, 7.26, 11.25], "O94": [8.47, 5.52, 4.83], "O95": [8.06, 9.72, -0.02], "O96": [7.58, 9.16, 8.99], "O97": [3.73, 0.73, 8.41], "O99": [11.75, 1.82, 0.86], "O101": [1.92, 1.67, 11.23], "O102": [5.0, 12.1, 0.0], "O103": [10.79, 8.69, 8.21], "O105": [2.07, 8.23, 4.78], "O107": [3.65, 4.44, 9.83], "O108": [12.22, 2.32, 8.83], "O109": [5.69, 1.19, 5.86], "Li111": [11.27, 0.48, 1.99]}}]}